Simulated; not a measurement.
{"formula": "PbSbO2Cl", "space_group": "Cmcm", "property": "spin–orbit splittings at the band edges", "method": {"name": "r²SCAN with spin–orbit coupling", "program": "dft", "known_error": "In our tests on 11 semiconductors with no atom heavier than tellurium, r²SCAN's split-off energies were typically 5% under the measured ones (in Carrier and Wei, arXiv:cond-mat/0403409), while its gaps are usually too narrow, and its spin splittings have had only one test against measurement (Sakano et al., arXiv:1205.3005)."}, "notes": ["The bands, and so the gap, were made self-consistent with spin–orbit coupling, with no atom moved.", "The crystal has an inversion, which with time reversal keeps every level twofold, so no band's spins are split.", "The remaining notes are on the crystal's structure and ground state.", "The gap in r²SCAN is typically 20 to 30% too narrow, by our tests.", "With spin–orbit coupling a gap in r²SCAN is usually too narrow, so it needn't be nearer the real one than the gap without."], "values": {"r²SCAN_gap_without_the_coupling_eV": 2.36, "r²SCAN_gap_with_the_coupling_eV": 2.2, "valence_top_at": "Γ", "conduction_bottom_at": "Γ", "valence_spin_splitting_meV": 0, "valence_spin_splitting_coefficient_α_eV_Å": 0, "conduction_spin_splitting_meV": 0, "conduction_spin_splitting_coefficient_α_eV_Å": 0}, "structure": {"cell": {"a": 5.632, "b": 12.356, "c": 5.457}, "sites": [["Pb", "4c", 0, 0.1178, 0.25], ["Sb", "4c", 0, 0.4215, 0.25], ["O", "8e", 0.2741, 0, 0], ["Cl", "4c", 0, 0.7569, 0.25]], "relaxed_in": "r²SCAN", "starting_structure": "a measured one from the Crystallography Open Database"}, "ground_state": {"method": "r²SCAN", "program": "dft", "energy_above_hull_meV_per_atom": 0, "magnetic_order": "none"}, "notes_on_the_results": {"notes": ["Without the coupling, neither edge is a threefold level that lies clear of the other bands, so no split-off energy is given."]}, "run_times": {"this_property": ["r²SCAN+SOC single point with band energies (10 atoms, 48 k-points, with a search for the band edges over many further k-points): 12 s on 16 vCPUs (AMD EPYC)."]}}